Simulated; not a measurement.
{"material": "amorphous La₅₉Si₃₀Zr₁₁ oxide", "nominal_atomic_percent": {"La": 21.81, "O": 63.03, "Si": 11.09, "Zr": 4.07}, "how_its_cells_were_made": "The learned potential PET-MAD-S 1.6 cooled 6 melts of about 100 atoms (starting temperature 3700 to 4500 K) at 82 to 98 K/ps, with its pressure corrected to DFT's, to 45% of their starting temperature, and then to 300 K in a few ps. VASP, in r²SCAN+rVV10 without spin, then relaxed each glass's atoms and volume at 0 K. Springs kept the hot anions from pairing. So fast a quench leaves more disorder than a real glass has, and the composition may really crystallise or unmix.", "cell": "Number 2 of 6. One cell's values scatter about the glass's.", "atoms_in_the_cell": {"La": 22, "O": 63, "Si": 11, "Zr": 4}, "structure": {"method": "A learned potential's quench, last relaxed in r²SCAN+rVV10 by our DFT code.", "cubic_cell_side_angstrom": 11.407, "positions_angstrom": {"La": [[7.88, 7.59, 8.17], [9.66, 9.98, 5.72], [8.54, 5.01, 0.26], [7.53, 11.3, 8.58], [5.65, 9.28, 11.39], [4.01, 0.7, 2.67], [8.28, 3.11, 8.85], [1.27, 5.07, 5.69], [5.64, 10.23, 5.75], [0.1, 0.73, 9.4], [1.69, 10.12, 0.63], [0.01, 1.13, 2.95], [0.08, 6.92, 2.05], [1.94, 9.83, 4.96], [2.56, 1.64, 6.4], [5.6, 5.68, 5.18], [0.57, 8.31, 8.52], [7.98, 7.78, 2.57], [8.91, 0.41, 0.57], [8.74, 4.17, 3.78], [0.52, 4.82, 9.36], [3.1, 2.78, 11.18]], "O": [[3.67, 7.03, 0.69], [7.6, 9.59, 4.29], [9.89, 7.63, 9.72], [0.52, 10.12, 9.9], [9.92, 8.62, 0.93], [6.5, 0.39, 10.79], [6.78, 5.13, 2.53], [1.84, 8.4, 2.85], [7.78, 9.64, 7.12], [11.12, 4.99, 0.43], [1.48, 5.33, 3.25], [2.39, 3.04, 4.22], [9.61, 7.58, 6.65], [5.81, 5.16, 11.28], [5.58, 7.38, 9.57], [0.73, 6.12, 7.54], [9.65, 0.52, 7.24], [3.38, 3.02, 8.19], [3.59, 9.86, 10.16], [1.18, 3.13, 1.83], [8.94, 0.24, 3.28], [8.47, 3.02, 6.38], [1.82, 11.18, 3.03], [4.13, 9.91, 1.67], [2.66, 0.85, 0.63], [0.39, 0.65, 5.43], [5.74, 7.65, 1.89], [6.66, 1.08, 6.49], [3.58, 4.01, 1.99], [7.38, 10.18, 1.72], [3.5, 5.92, 6.42], [8.02, 6.38, 4.86], [5.82, 7.34, 6.86], [4.14, 8.86, 4.57], [9.26, 1.13, 9.79], [0.57, 2.74, 10.76], [1.18, 7.5, 11.39], [5.55, 2.63, 9.65], [7.87, 7.34, 0.03], [2.55, 0.13, 8.24], [8.26, 9.61, 10.27], [0.43, 2.97, 7.3], [10.06, 8.0, 4.1], [4.22, 6.21, 3.48], [2.34, 5.04, 10.97], [7.58, 2.75, 11.28], [10.5, 2.81, 4.36], [5.14, 2.14, 0.87], [9.75, 4.35, 9.61], [6.5, 3.36, 4.72], [3.67, 0.14, 5.22], [2.72, 7.03, 9.42], [11.12, 0.16, 0.79], [9.36, 5.85, 2.26], [5.96, 3.51, 7.21], [10.46, 5.53, 5.05], [4.76, 5.09, 8.87], [3.21, 9.05, 7.57], [5.16, 10.64, 8.18], [6.16, 0.22, 3.63], [0.32, 9.39, 6.53], [7.33, 5.38, 9.21], [10.01, 2.79, 1.37]], "Si": [[7.51, 10.84, 3.22], [11.35, 3.42, 0.72], [9.58, 6.87, 5.2], [2.21, 3.95, 2.87], [3.61, 10.34, 8.61], [4.86, 3.51, 8.43], [9.1, 8.35, 10.96], [6.18, 1.95, 11.1], [2.52, 6.67, 11.01], [6.88, 2.6, 6.07], [5.9, 5.81, 9.83]], "Zr": [[3.85, 8.17, 2.76], [10.49, 2.01, 6.17], [4.05, 7.17, 7.84], [5.07, 5.55, 1.74]]}}, "density": {"method": "The volume that VASP's r²SCAN+rVV10 gave after the learned potential's quench.", "known_error": "It was 4% from the measured density (root mean square) in 45 oxide glasses and dense films.", "g_per_cm3": 5.3}, "thermal_conductivity": {"method": "Calculated by the harmonic theory of Allen and Feldman, in r²SCAN+rVV10 without spin, by our plane-wave PAW DFT code. That relaxed the cell's atoms again at its volume, to 0.003 eV/Å, and found its force constants by perturbation theory, at 500 eV and Γ. They were interpolated to 4×4×4 wavevectors, with the long-ranged forces of the Born charges. A mode's diffusivity sums its couplings to the others by the heat flux, and we gave that sum's delta function a Gaussian's standard deviation of 0.97 meV, which is four spacings of the lower half of the modes. The modes have Bose–Einstein statistics, and the structure is frozen at every temperature. Anharmonicity, the long free paths of sound waves, any electrons' heat and a film's interfaces are left out.", "known_error": "It usually reads low, and it failed its check on films. For about 55 bulk oxide glasses at room temperature, it gave a median 0.8 of the measured value, and 0.65 to 1.1 for eight in ten. About a quarter of those were measured as diffusivities, which we multiplied by our own heat capacities. For 19 oxide and nitride films the median was 0.8 too, but that range was 0.5 to 1.6, and it predicted the changes between one laboratory's films no better than assuming none. In–Zn and In–Ga–Zn oxides read 0.45 to 0.75, and no oxide of Hf or Zr could be checked. Other temperatures are nearly unchecked, and the cold values can be much lower still, as Si₃N₄'s was at 100 K.", "cautions": ["Some of these results are doubtful; see the notes after them."], "at_300_k_w_per_m_k": 0.675, "along_x_y_and_z_at_300_k_w_per_m_k": [0.68, 0.656, 0.688], "by_temperature_w_per_m_k": {"100 K": 0.389, "150 K": 0.505, "200 K": 0.583, "250 K": 0.637, "300 K": 0.675, "400 K": 0.722, "500 K": 0.748, "600 K": 0.765}, "notes_on_the_results": {"cautions": ["In this cell, some interpolated modes away from Γ are imaginary, and are left out."]}}, "dielectric_response": {"method": "Perturbation theory in r²SCAN+rVV10 by our DFT code, on a shifted 2×2×2 mesh, with the ions' part from the harmonic modes at Γ. One soft mode can dominate that part in a cell.", "known_error": "These weren't themselves checked against measurements. In 356 oxide cells both constants were a median 2% above those of a method in VASP, whose static constant erred by about 25% against measured oxides. That one was 1.6 to 1.8 times too high for five of nine films with much La or Zr, and only 0.4 to 0.6 of the four highest measured constants, those of Nb₂O₅, SrTa₂O₆, LaLuO₃ and a bismuth borate.", "electronic_dielectric_constant": 3.72, "static_dielectric_constant": 23.6, "mean_born_charges_e": {"La": 4.09, "O": -2.28, "Si": 3.23, "Zr": 4.57}}, "run_times": ["r²SCAN+rVV10 relaxation, perturbation theory with a field and Allen–Feldman sums in our DFT code (100 atoms): 614 s on 16 vCPUs (AMD EPYC)."]}